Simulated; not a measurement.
{"defect": "Ti in place of Hf", "place": "0.6 Å into the amorphous HfO₂ from interface 2, amorphous InGa₃Zn₂O₈ over amorphous HfO₂", "stack": "amorphous HfO₂ on amorphous InGa₃Zn₂O₈", "series": ["an impurity on one Hf site of amorphous HfO₂ (at atom Hf169) in a stack of amorphous HfO₂ on amorphous InGa₃Zn₂O₈, by its element"], "model": "The clean cell has 260 atoms and is 11.0 × 11.0 Å in the plane. It repeats 14 Å of amorphous InGa₃Zn₂O₈ and 12 Å of amorphous HfO₂, with no vacuum. The periodic stack has 14 Å of amorphous InGa₃Zn₂O₈ and 12 Å of amorphous HfO₂, with two abrupt interfaces and no hydrogen. Both glasses were melted and quenched together, with walls to keep their cations from mixing, on the learned potential NEP89, and then annealed on the learned potential PET-MAD, while a restraint kept the layers from polarising along the normal. This one was chosen from 8 that r²SCAN relaxed, by their energies, gaps, built-in fields and odd coordinations. It was quenched as InGaZnO₄, and Ga then replaced half of the In, evenly in depth and on the sites with fewer neighbours. r²SCAN aged it by keeping whichever of 601 local disturbances lowered it, and relaxed its atoms and its period at a fixed area. The glass rearranged on that replacement, with atoms moving by up to 2.3 Å, so a site may have other neighbours than in the InGaZnO₄ stack. It is one model of many possible local structures.", "method": "Plane-wave PAW DFT in our DFT code, with waves that fade out about a cutoff of 510 eV and end at 561, the one k-point (¼, ¼, ¼) and 0.01 eV of Gaussian smearing. The meta-GGA r²SCAN and the screened hybrid HSE06 each relaxed all the atoms, at a fixed lattice. The learned potential PET-MAD, which knows no charge, relaxed 44 starts near this site and proposed 11 forms. Rough neutral single points, and then the relaxed states' orbitals, suggested which charges could be stable with the Fermi level between about -0.2 and 4.5 eV on HSE06's scale below. No charge past ±4 was tried, nor past ±2 in a cell that differs from the clean one only by an O atom or an added H. r²SCAN relaxed the likeliest forms, and some that were built by rule, with the charge +2, +1, 0 or −1. In each charge that it held, it also relaxed any new form among the lowest two that another learned potential found from those forms and 32 or more distortions. That search had two rounds, whose starts and forms are counted together, repeats included. The second had more and other distortions, and handed up to twice as many forms to r²SCAN. HSE06 relaxed the lowest of them and further starts, with the charge +4, +3, +2, +1, 0, −1 or −2. Each charge's lowest state was then solved again, in every functional, with a free spin and a search for lower electronic states. A charge counts only if it stays at the defect. Its periodic images are removed by this study's own solution of Komsa and Pasquarello's model, with a Gaussian charge and a fitted dipole between layers of calculated permittivity, lined up at the far atoms. As a check, HSE06 relaxed each state again in a cell of twice the area, without that search. A layer's band edges are calculated apart, in the same functional on a k-mesh, and lined up by the potential at its inner atoms. They are the bulk material's, and lack a thin layer's confinement, though a monolayer's are those of the lone sheet. A crystal's have r²SCAN's shift from spin–orbit coupling, which nothing else has, and a glass's lie in the tails of its bands. No energy has vibrations or temperature.", "known_errors": "Against 10 measured levels of dangling bonds at Si and SiC under SiO₂, HSE06 was 0.58 eV off on average (28% of the gap). That failed our check, as it did no better between like cases than predicting no change. On Si its +1/0 levels were on average 0.31 eV too low (28%), and its 0/−1 levels 0.13 eV too high (12%). On SiC those of a C adatom over a second-layer C, which may not be the measured centre, were 2.01 eV too high (62%). Against 46 measured levels of main-group defects in bulk crystals, placed in the middle of such stacks' channels, HSE06 gave a value for 43, and was 0.13 eV off on average (7% of the gap). That missed our marks, but beat predicting no change between like cases. Against 24 measured levels of transition metals placed likewise, HSE06 was 0.18 eV off on average (13% of the gap). That passed our check. Against 9 measured levels in insulators, which are less surely assigned, HSE06 gave a value for 7, and was 0.54 eV off on average (8% of the insulator's calculated gap), mostly too low. That missed our marks, but beat predicting no change between like cases. Against 36 measured valence offsets at insulators, HSE06 was 0.73 eV off on average (36% of their size), mostly too low. That missed our marks, but beat predicting no change between like cases. HSE06's isotropic hyperfine couplings were a median of 22% from 9 measured ones. That missed our marks, but beat predicting no change between like cases. A 4×4 k-mesh moved r²SCAN's formation energies of seven defects by up to 0.03 eV (about 1%) in a stack on Si that is 12 Å wide, and a Si vacancy's by 0.18 eV (about 5%) in one of 11 Å. The search for forms had one round unless the method says two, and it can miss a lower one, above all in a glass. After one round, a harder search put some charge over 0.1 eV lower in r²SCAN in 18 of 70 random defects, by 0.55 eV on average (19% of those formation energies) and up to 1.3. After two, a third round did so in 8 of 50 others, by 0.47 eV on average (23% of those formation energies) and up to 1.0. A state with fewer than two unpaired electrons had our DFT code's light search for lower electronic states, and its standard one lowered none of 180 such states. In 139 defects, VASP's r²SCAN levels on the same structures differed by 0.02 eV on average (0.8% of the first layer's HSE06 gap).", "notes": ["In HSE06 these atoms have left their sites in the clean stack, by up to 2.4 Å: in charge +3, +2 and +1, Zn53 and O230. The energies and levels of such a charge include that rearrangement.", "In HSE06's charge +3, +2 and +1 the stack has rebonded well beyond the defect, and an atom over 5 Å away has moved by over 1 Å. Its energy and levels include that rearrangement.", "In HSE06's charge +3 and +2 the stack's own anions have bonded to each other (O98–O186), which takes two holes. A level that makes such a bond may be the stack's own, and the search reaches it beside only some defects.", "In HSE06's charge +3, +2 and +1 the atoms that have moved or rebonded reach nearly or right across the cell, so that form may need its own periodic images. ", "The defect may have further levels in its own layer's wider gap, since a charge whose orbital lies in the bands of amorphous InGa₃Zn₂O₈ can't be kept on it here.", "A level within about 1 eV of an edge of amorphous HfO₂ may be that of a carrier which the glass traps by itself, beside the defect.", "In HSE06 the valence band of amorphous HfO₂ reaches into the gap of amorphous InGa₃Zn₂O₈, to 0.07 eV, so a level or a Fermi level under that lies in that band.", "At a level outside the gap of amorphous InGa₃Zn₂O₈, one of the two charges would in time give its carrier to those bands. It stays at the defect here, since this thin cell's gap is wider or its own atoms hold it."], "conventions": "Edges, levels and orbitals count from each functional's own valence edge of amorphous InGa₃Zn₂O₈, where that layer comes nearest to the defect. A formation energy has the Fermi level there, and exchanges atoms with hcp Ti and hcp Hf. A solid element has its r²SCAN structure, a dense k-mesh, and no spin unless it's Cr, Mn, Fe, Co or Ni. A hybrid's energy for a metal is a doubtful zero, as the program often warned there of an unstable state, and its search lowered Co and Ni by 0.1 to 0.3 eV an atom. Atoms keep their numbers in the clean stack. The near atoms' places count from the defect's centre, with z across the layers. Each is at its periodic image nearest that, so a bond may cross the cell's edge. An IAO charge is an atom's charge in our DFT code's intrinsic atomic orbitals. A distortion includes any shift of whole layers against each other, which so small a cell can exaggerate.", "the_site_in_the_clean_stack_in_HSE06": {"atoms": [{"atom": "Hf169", "bonds_angstrom": ["O 1.991", "O 2.019", "O 2.087", "O 2.107", "O 2.166", "O 2.169"], "iao_charge": 1.53}]}, "band_edges_eV": {"HSE06": {"amorphous InGa₃Zn₂O₈": {"valence": 0.0, "conduction": 2.86}, "amorphous HfO₂": {"valence": 0.07, "conduction": 5.62}}, "HISS": {"amorphous InGa₃Zn₂O₈": {"valence": 0.0, "conduction": 3.81}, "amorphous HfO₂": {"valence": 0.14, "conduction": 6.49}}, "TASK": {"amorphous InGa₃Zn₂O₈": {"valence": 0.0, "conduction": 2.71}, "amorphous HfO₂": {"valence": -0.09, "conduction": 5.23}}, "r²SCAN": {"amorphous InGa₃Zn₂O₈": {"valence": 0.0, "conduction": 1.71}, "amorphous HfO₂": {"valence": -0.07, "conduction": 4.37}}}, "lowest held charges as the Fermi level rises through the gap of amorphous InGa₃Zn₂O₈": {"HSE06": ["+3", "+2", "0"], "HISS": ["+3", "+2", "0"], "TASK": ["+3", "+2", "0"], "r²SCAN": ["+2", "0"]}, "charge_transition_levels": [{"charges": "+3/+2", "eV": {"HSE06": 1.2, "HISS": 1.71, "TASK": 0.33}, "against amorphous InGa₃Zn₂O₈": {"in the gap": ["HSE06", "HISS", "TASK"]}, "in_HSE06": {"both_charges_can_be_the_lowest": true, "mass_weighted_distortion_angstrom_root_u": 7.7, "note": "The two charges differ in their bonds, so the distortion and any relaxation energy include that rebonding, which may have a barrier.", "from the edges of amorphous InGa₃Zn₂O₈, eV": {"over_valence": 1.2, "under_conduction": 1.66}, "from the edges of amorphous HfO₂, eV": {"over_valence": 1.13, "under_conduction": 4.42}, "at the fixed atoms of charge +3": {"vertical_level_eV": 2.74, "relaxation_energy_eV": 1.54}}}, {"charges": "+2/+1", "eV": {"HSE06": 3.29, "HISS": 3.45, "TASK": 2.92}, "against amorphous InGa₃Zn₂O₈": {"over the conduction edge": ["HSE06", "TASK"], "in the gap": ["HISS"]}, "in_HSE06": {"both_charges_can_be_the_lowest": false, "mass_weighted_distortion_angstrom_root_u": 3.7, "from the edges of amorphous InGa₃Zn₂O₈, eV": {"over_valence": 3.29, "under_conduction": -0.43}, "from the edges of amorphous HfO₂, eV": {"over_valence": 3.22, "under_conduction": 2.34}, "at the fixed atoms of charge +1": {"vertical_level_eV": 2.09, "relaxation_energy_eV": 1.2}}}, {"charges": "+2/0", "eV": {"HSE06": 1.58, "HISS": 2.12, "TASK": 0.55, "r²SCAN": 0.56}, "against amorphous InGa₃Zn₂O₈": {"in the gap": ["HSE06", "HISS", "TASK", "r²SCAN"]}, "in_HSE06": {"both_charges_can_be_the_lowest": true, "mass_weighted_distortion_angstrom_root_u": 32.2, "note": "The two charges differ in their bonds, so the distortion and any relaxation energy include that rebonding, which may have a barrier.", "from the edges of amorphous InGa₃Zn₂O₈, eV": {"over_valence": 1.58, "under_conduction": 1.28}, "from the edges of amorphous HfO₂, eV": {"over_valence": 1.51, "under_conduction": 4.04}}}, {"charges": "+1/0", "eV": {"HSE06": -0.12, "HISS": 0.78, "TASK": -1.82}, "against amorphous InGa₃Zn₂O₈": {"under the valence edge": ["HSE06", "TASK"], "in the gap": ["HISS"]}, "in_HSE06": {"both_charges_can_be_the_lowest": false, "mass_weighted_distortion_angstrom_root_u": 31.9, "note": "The two charges differ in their bonds, so the distortion and any relaxation energy include that rebonding, which may have a barrier.", "from the edges of amorphous InGa₃Zn₂O₈, eV": {"over_valence": -0.12, "under_conduction": 2.98}, "from the edges of amorphous HfO₂, eV": {"over_valence": -0.19, "under_conduction": 5.75}}}, {"charges": "0/−1", "eV": {"HSE06": 3.66, "HISS": 3.86, "TASK": 3.32}, "against amorphous InGa₃Zn₂O₈": {"over the conduction edge": ["HSE06", "HISS", "TASK"]}, "in_HSE06": {"both_charges_can_be_the_lowest": true, "from the edges of amorphous InGa₃Zn₂O₈, eV": {"over_valence": 3.66, "under_conduction": -0.8}, "from the edges of amorphous HfO₂, eV": {"over_valence": 3.59, "under_conduction": 1.96}, "at the fixed atoms of charge −1": {"vertical_level_eV": 2.52, "relaxation_energy_eV": 1.15}, "eV in a cell of twice the area": 3.61}}], "U = E(q+1) + E(q−1) − 2E(q), in eV, by q": {"+2": {"HSE06": 2.09, "HISS": 1.75, "TASK": 2.59}, "+1": {"HSE06": -3.41, "HISS": -2.67, "TASK": -4.74}, "0": {"HSE06": 3.79, "HISS": 3.08, "TASK": 5.14}}, "charge_states": [{"charge": "+3", "formation_energy_eV": {"HSE06": -3.35, "HISS": -4.84}, "in_HSE06": {"net_spin_moment_mu_B": 1, "atoms": [{"atom": "Ti261", "bonds_angstrom": {"O244": 1.771, "O86": 1.904, "O94": 1.928, "O62": 1.954, "O186": 2.206, "O230": 2.247}, "iao_charge": 1.54}, {"atom": "O98", "bonds_angstrom": {"O186": 1.29, "Hf148": 2.316}, "bond_angles_degrees": [108.9], "iao_charge": -0.27, "iao_charge_in_the_clean_stack": -0.99}, {"atom": "O186", "bonds_angstrom": {"O98": 1.29, "Ti261": 2.206, "In38": 2.25}, "bond_angles_degrees": [114.4, 117.5, 121.1], "iao_charge": -0.23, "iao_charge_in_the_clean_stack": -0.92}, {"atom": "Ga7", "bonds_angstrom": {"O133": 1.848, "O74": 1.849, "O224": 1.874, "O225": 1.97, "O86": 2.198}, "iao_charge": 1.05, "iao_charge_in_the_clean_stack": 1.06}, {"atom": "O107", "bonds_angstrom": {"Ga13": 1.929, "Ga10": 2.022, "Hf152": 2.089}, "bond_angles_degrees": [94.3, 102.3, 146.4], "iao_charge": -0.8, "iao_charge_in_the_clean_stack": -0.79}, {"atom": "Ga13", "bonds_angstrom": {"O102": 1.875, "O110": 1.919, "O107": 1.929, "O206": 1.931, "O222": 1.977}, "iao_charge": 1.0, "iao_charge_in_the_clean_stack": 1.02}, {"atom": "O231", "bonds_angstrom": {"Zn44": 1.99, "In32": 2.089, "In24": 2.181}, "bond_angles_degrees": [102.4, 125.8, 131.5], "iao_charge": -0.99, "iao_charge_in_the_clean_stack": -0.94}, {"atom": "Ga14", "bonds_angstrom": {"O188": 1.848, "O185": 1.857, "O236": 1.958, "O121": 2.051, "O124": 2.09}, "iao_charge": 1.09, "iao_charge_in_the_clean_stack": 1.1}], "new_bonds_angstrom": {"Ga7–O86": 2.2, "Ga14–O121": 2.05, "Ga35–O230": 2.02, "In38–O186": 2.25, "In39–O204": 2.18, "Zn44–O67": 2.2, "Zn49–O215": 2.05, "Zn52–O124": 2.05, "Zn52–O220": 2.05, "Zn53–O96": 2.04, "Zn53–O99": 2.01, "O62–Ti261": 1.95, "O67–Hf155": 2.14, "O86–Ti261": 1.9, "O94–Ti261": 1.93, "O98–O186": 1.29, "O106–Hf162": 2.35, "Hf152–O184": 2.23, "Hf175–O189": 2.79, "O186–Ti261": 2.21, "O230–Ti261": 2.25, "O244–Ti261": 1.77}, "broken_bonds_angstrom": {"Ga7–O107": 3.11, "Ga13–O231": 2.89, "Ga14–O115": 2.92, "In32–O230": 4.37, "In38–O62": 2.61, "In38–O98": 3.07, "In39–O125": 3.08, "Ga40–O123": 2.85, "Zn44–O134": 2.7, "Zn44–O186": 2.93, "Zn46–O99": 2.82, "Zn49–O98": 2.51, "Zn50–O230": 3.83, "Zn52–O96": 3.13, "Zn53–O67": 4.05, "Zn53–O94": 3.33, "Zn54–O103": 2.54, "O67–Hf145": 4.17, "Hf153–O184": 3.75, "Hf155–O186": 5.03}, "largest_move_of_a_host_atom_angstrom": {"within 5 Å": 3.1, "beyond": 1.42}, "hirshfeld_spins": {"O98": 0.47, "O186": 0.43}, "hyperfine_couplings_MHz": [{"atom": "O98", "isotope": "O-17", "isotropic": -47.0, "principal_values": [-226.4, 40.9, 44.6]}, {"atom": "O186", "isotope": "O-17", "isotropic": -45.9, "principal_values": [-208.4, 33.0, 37.6]}, {"atom": "O74", "isotope": "O-17", "isotropic": -7.7, "principal_values": [-14.7, -4.2, -4.1]}, {"atom": "O62", "isotope": "O-17", "isotropic": -3.0, "principal_values": [-6.5, -1.3, -1.0]}], "localised_orbitals": [{"eV": 2.25, "spin": "down", "filling": 0.0, "share_on_the_near_atoms": 0.89, "largest_shares": {"O98": 0.43, "O186": 0.39}}, {"eV": 4.22, "spin": "down", "filling": 0.0, "share_on_the_near_atoms": 0.91, "largest_shares": {"Ti261": 0.71}}, {"eV": 4.22, "spin": "up", "filling": 0.0, "share_on_the_near_atoms": 0.91, "largest_shares": {"Ti261": 0.71}}], "included_correction_for_periodic_images_eV": 0.13, "near_atoms_angstrom": {"Ti261": [-0.35, 0.02, -0.01], "O94": [0.9, -1.29, -0.69], "O244": [-0.48, 1.25, -1.28], "O230": [1.18, 1.26, 1.06], "O62": [-1.36, 0.85, 1.44], "O86": [-1.71, -1.16, -0.62], "O186": [-0.22, -1.38, 1.69], "O98": [-0.06, -2.65, 1.5], "Zn44": [2.4, -0.08, 1.9], "Hf148": [-0.17, -3.08, -0.77], "Ga35": [-0.03, 2.07, 2.47], "Hf141": [2.41, -0.69, -2.09], "O189": [2.16, 1.4, -2.08], "O208": [0.63, -0.37, -3.29], "Hf149": [-0.78, 3.29, -0.85], "O134": [0.4, 0.44, 3.63], "In38": [-1.36, -0.73, 3.51], "O110": [2.4, -2.03, 2.36], "Ga7": [-3.13, -2.46, 0.45], "O133": [-2.84, -2.02, 2.22], "O74": [-1.92, -3.79, 0.01], "Zn53": [2.42, -3.59, 1.18], "O224": [-4.3, -1.68, -0.79], "O231": [3.89, 0.79, 2.9], "Ga10": [-4.27, -0.85, 2.68], "Hf152": [5.21, -0.22, -0.06], "O107": [5.15, -1.49, 1.6], "Ga13": [4.15, -2.08, 3.14], "O225": [-4.5, -3.87, 0.38], "O206": [3.48, -1.39, 4.81], "In32": [5.24, 2.28, 2.34], "O102": [4.18, -3.95, 3.24], "In24": [4.34, 0.51, 5.01], "O222": [-5.12, -1.82, 4.05], "O236": [1.0, 3.69, 6.31], "O124": [3.38, 4.35, 5.64], "Ga14": [2.48, 4.13, 7.52], "O121": [1.35, 2.99, 8.8], "O185": [3.8, 3.14, 8.37], "O188": [1.75, -5.26, 8.07]}}}, {"charge": "+2", "formation_energy_eV": {"HSE06": -2.15, "HISS": -3.13, "r²SCAN": 0.03}, "in_HSE06": {"net_spin_moment_mu_B": 0, "atoms": [{"atom": "Ti261", "bonds_angstrom": {"O244": 1.821, "O86": 1.853, "O94": 1.918, "O62": 1.976, "O186": 2.04, "O230": 2.516}, "iao_charge": 1.55}, {"atom": "Ga7", "bonds_angstrom": {"O133": 1.832, "O74": 1.838, "O224": 1.858, "O225": 1.937}, "bond_angles_degrees": [82.8, 86.9, 107.3, 114.0, 120.2, 130.6], "iao_charge": 1.06, "iao_charge_in_the_clean_stack": 1.06}, {"atom": "O107", "bonds_angstrom": {"Ga13": 1.926, "Ga10": 2.05, "Hf152": 2.071}, "bond_angles_degrees": [93.3, 103.4, 143.7], "iao_charge": -0.8, "iao_charge_in_the_clean_stack": -0.79}, {"atom": "Ga13", "bonds_angstrom": {"O110": 1.878, "O102": 1.884, "O107": 1.926, "O206": 1.95, "O222": 1.979}, "iao_charge": 1.02, "iao_charge_in_the_clean_stack": 1.02}, {"atom": "O231", "bonds_angstrom": {"Zn44": 2.019, "In32": 2.101, "In24": 2.164}, "bond_angles_degrees": [102.1, 118.3, 136.7], "iao_charge": -0.99, "iao_charge_in_the_clean_stack": -0.94}, {"atom": "Ga14", "bonds_angstrom": {"O188": 1.848, "O185": 1.855, "O236": 1.936, "O124": 2.079, "O121": 2.08}, "iao_charge": 1.09, "iao_charge_in_the_clean_stack": 1.1}, {"atom": "O115", "bonds_angstrom": {"Ga4": 1.838, "Ga30": 1.893, "In34": 2.115}, "bond_angles_degrees": [113.0, 114.2, 129.7], "iao_charge": -0.8, "iao_charge_in_the_clean_stack": -0.78}, {"atom": "In32", "bonds_angstrom": {"O231": 2.101, "O192": 2.18, "O70": 2.181, "O75": 2.242, "O93": 2.261, "O233": 2.471}, "iao_charge": 1.19, "iao_charge_in_the_clean_stack": 1.19}], "new_bonds_angstrom": {"Ga14–O121": 2.08, "Ga35–O230": 1.98, "In38–O186": 2.17, "In39–O204": 2.24, "Zn49–O215": 2.11, "Zn52–O124": 2.06, "Zn52–O220": 2.08, "Zn53–O96": 2.05, "Zn53–O99": 2.11, "O62–Ti261": 1.98, "O67–Hf155": 2.1, "O86–Ti261": 1.85, "O94–Ti261": 1.92, "O98–O186": 1.42, "O106–Hf162": 2.49, "Hf152–O184": 2.25, "Hf175–O189": 2.65, "O186–Ti261": 2.04, "O230–Ti261": 2.52, "O244–Ti261": 1.82}, "broken_bonds_angstrom": {"Ga7–O107": 2.97, "Ga13–O231": 2.81, "Ga14–O115": 2.92, "In32–O230": 4.21, "In38–O98": 3.07, "In39–O125": 3.03, "Ga40–O123": 2.76, "Zn44–O186": 2.69, "Zn50–O230": 3.62, "Zn52–O96": 3.06, "Zn53–O67": 4.04, "Zn53–O94": 3.22, "O67–Hf145": 4.14, "Hf153–O184": 3.72, "Hf155–O186": 4.86}, "largest_move_of_a_host_atom_angstrom": {"within 5 Å": 2.96, "beyond": 1.4}, "localised_orbitals": [{"eV": 0.22, "spin": "both", "filling": 1.0, "share_on_the_near_atoms": 0.78, "largest_shares": {"O98": 0.38, "O186": 0.31}}, {"eV": 4.49, "spin": "both", "filling": 0.0, "share_on_the_near_atoms": 0.91, "largest_shares": {"Ti261": 0.7}}, {"eV": 4.59, "spin": "both", "filling": 0.0, "share_on_the_near_atoms": 0.58, "largest_shares": {"Ti261": 0.42}}, {"eV": 4.6, "spin": "both", "filling": 0.0, "share_on_the_near_atoms": 0.46, "largest_shares": {"Ti261": 0.32}}], "included_correction_for_periodic_images_eV": -0.01, "near_atoms_angstrom": {"Ti261": [-0.38, -0.08, -0.01], "O94": [0.87, -1.32, -0.75], "O244": [-0.48, 1.24, -1.26], "O186": [-0.12, -1.29, 1.62], "O62": [-1.32, 0.92, 1.42], "O86": [-1.73, -1.18, -0.65], "O230": [1.3, 1.39, 1.15], "O98": [0.11, -2.68, 1.43], "Zn44": [2.16, -0.01, 2.27], "Hf148": [-0.27, -3.09, -0.68], "Ga35": [-0.01, 2.17, 2.41], "Hf141": [2.39, -0.69, -2.1], "O189": [2.08, 1.42, -2.13], "O208": [0.62, -0.39, -3.32], "Hf149": [-0.79, 3.25, -0.84], "In38": [-1.26, -0.73, 3.37], "O134": [0.51, 0.46, 3.62], "O110": [2.44, -1.96, 2.47], "O133": [-2.85, -2.04, 2.21], "Ga7": [-3.26, -2.54, 0.49], "Zn53": [2.28, -3.47, 1.2], "O74": [-2.04, -3.82, -0.01], "O233": [-4.34, 0.53, 1.35], "O224": [-4.33, -1.72, -0.78], "O231": [3.89, 0.76, 2.95], "Ga10": [-4.22, -0.82, 2.7], "Hf152": [5.17, -0.24, -0.05], "O75": [-3.59, 2.79, 2.54], "O192": [4.86, 2.02, 0.23], "Ga13": [4.19, -2.02, 3.16], "O107": [5.19, -1.5, 1.6], "O225": [-4.61, -3.93, 0.38], "In32": [5.23, 2.27, 2.36], "O206": [3.56, -1.38, 4.89], "O102": [4.29, -3.9, 3.3], "In24": [4.36, 0.53, 5.05], "O222": [-5.07, -1.77, 4.06], "O70": [4.62, 4.25, 3.05], "O93": [-5.28, 2.08, 4.56], "O236": [1.03, 3.71, 6.34], "O124": [3.4, 4.37, 5.66], "Ga14": [2.5, 4.17, 7.52], "O121": [1.36, 3.02, 8.83], "O185": [3.81, 3.16, 8.38], "O188": [1.76, -5.23, 8.07], "Ga4": [-5.12, -4.05, 7.46], "In34": [3.1, -3.93, 9.27], "O115": [4.65, -5.06, 8.38], "Ga30": [5.29, 4.21, 8.82]}}, "higher_forms_without_the_electronic_search": {"r²SCAN": [{"eV_higher": 0.33, "net_spin_moment_mu_B": 0, "new_bonds_angstrom": {"Ga14–O121": 2.05, "Ga35–O230": 2.27, "In38–O186": 2.15, "Zn49–O215": 2.24, "Zn52–O124": 2.05, "Zn52–O220": 2.07, "Zn54–O96": 2.13, "O62–Ti261": 2.03, "O86–Ti261": 1.9, "O94–Ti261": 1.93, "O98–O186": 1.46, "O186–Ti261": 2.07, "O230–Ti261": 2.31, "O244–Ti261": 1.83}, "broken_bonds_angstrom": {"Ga6–O93": 2.52, "Ga13–O231": 2.58, "Ga14–O115": 2.94, "In32–O230": 4.25, "In38–O98": 3.1, "Ga40–O123": 2.94, "Zn44–O186": 2.94, "Zn50–O230": 3.8, "Zn52–O96": 3.07, "Zn54–O103": 2.97, "Hf155–O186": 5.03}}, {"eV_higher": 0.83, "net_spin_moment_mu_B": 0, "new_bonds_angstrom": {"Ga35–O230": 2.04, "Zn49–O215": 2.19, "Zn52–O124": 2.04, "Zn52–O220": 2.07, "Zn54–O96": 2.21, "O62–Ti261": 2.08, "O86–Ti261": 1.86, "O94–Ti261": 1.94, "O98–Ti261": 1.98, "O186–O230": 1.5, "O186–Ti261": 2.25, "O244–Ti261": 1.88}, "broken_bonds_angstrom": {"Ga13–O231": 2.56, "In32–O230": 3.67, "Zn49–O98": 3.22, "Zn50–O230": 2.91, "Zn52–O96": 3.11}}, {"eV_higher": 1.47, "net_spin_moment_mu_B": 0, "new_bonds_angstrom": {"Ga35–O230": 2.02, "Zn49–O215": 2.25, "Zn52–O124": 2.05, "Zn53–O186": 2.21, "O62–Ti261": 2.04, "O86–Ti261": 1.83, "O94–Ti261": 2.07, "O98–O186": 1.47, "O186–Ti261": 1.91, "O244–Ti261": 1.81}, "broken_bonds_angstrom": {"Ga13–O231": 2.57, "In32–O230": 3.71, "Zn49–O98": 2.91, "Zn50–O230": 2.86, "O67–Hf145": 3.08, "Hf155–O186": 3.94}}]}}, {"charge": "+1", "formation_energy_eV": {"HSE06": 1.14, "HISS": 0.32}, "in_HSE06": {"net_spin_moment_mu_B": 1, "atoms": [{"atom": "Ti261", "bonds_angstrom": {"O244": 1.887, "O186": 2.047, "O94": 2.062, "O62": 2.069, "O86": 2.169, "O230": 2.279}, "iao_charge": 1.4}, {"atom": "Ga7", "bonds_angstrom": {"O133": 1.852, "O74": 1.852, "O224": 1.877, "O225": 2.032, "O86": 2.089}, "iao_charge": 1.05, "iao_charge_in_the_clean_stack": 1.06}, {"atom": "O107", "bonds_angstrom": {"Ga13": 1.917, "Ga10": 2.039, "Hf152": 2.067}, "bond_angles_degrees": [93.8, 103.5, 146.3], "iao_charge": -0.79, "iao_charge_in_the_clean_stack": -0.79}, {"atom": "Ga13", "bonds_angstrom": {"O110": 1.873, "O102": 1.88, "O107": 1.917, "O206": 1.952, "O222": 1.978}, "iao_charge": 1.02, "iao_charge_in_the_clean_stack": 1.02}, {"atom": "O231", "bonds_angstrom": {"Zn44": 2.013, "In32": 2.101, "In24": 2.158}, "bond_angles_degrees": [102.6, 117.9, 137.7], "iao_charge": -0.99, "iao_charge_in_the_clean_stack": -0.94}, {"atom": "Ga14", "bonds_angstrom": {"O188": 1.85, "O185": 1.857, "O236": 1.931, "O124": 2.064, "O121": 2.089}, "iao_charge": 1.09, "iao_charge_in_the_clean_stack": 1.1}, {"atom": "O115", "bonds_angstrom": {"Ga4": 1.839, "Ga30": 1.889, "In34": 2.109}, "bond_angles_degrees": [112.9, 114.6, 129.7], "iao_charge": -0.81, "iao_charge_in_the_clean_stack": -0.78}, {"atom": "In32", "bonds_angstrom": {"O231": 2.101, "O192": 2.171, "O70": 2.184, "O75": 2.236, "O93": 2.281, "O233": 2.485}, "iao_charge": 1.19, "iao_charge_in_the_clean_stack": 1.19}], "new_bonds_angstrom": {"Ga7–O86": 2.09, "Ga14–O121": 2.09, "Ga35–O230": 2.02, "In38–O186": 2.16, "In39–O204": 2.23, "Zn49–O215": 2.13, "Zn52–O124": 2.06, "Zn52–O220": 2.09, "Zn53–O96": 2.08, "Zn53–O98": 2.27, "Zn53–O99": 2.12, "O62–Ti261": 2.07, "O67–Hf155": 2.09, "O86–Ti261": 2.17, "O94–Ti261": 2.06, "O98–O186": 1.42, "O106–Hf162": 2.6, "Hf152–O184": 2.25, "Hf175–O189": 2.6, "O186–Ti261": 2.05, "O230–Ti261": 2.28, "O244–Ti261": 1.89}, "broken_bonds_angstrom": {"Ga7–O107": 3.13, "Ga13–O231": 2.86, "Ga14–O115": 2.93, "In32–O230": 4.25, "In38–O98": 3.08, "In39–O125": 3.05, "Ga40–O123": 2.71, "Zn44–O186": 2.66, "Zn50–O230": 3.66, "Zn52–O96": 3.03, "Zn53–O67": 4.03, "Zn53–O94": 3.09, "O67–Hf145": 4.14, "Hf153–O184": 3.71, "Hf155–O186": 4.87}, "largest_move_of_a_host_atom_angstrom": {"within 5 Å": 2.95, "beyond": 1.06}, "hirshfeld_spins": {"Ti261": 0.88}, "hyperfine_couplings_MHz": [{"atom": "Ga35", "isotope": "Ga-69", "isotropic": 116.8, "principal_values": [115.1, 115.8, 119.6]}, {"atom": "Ti261", "isotope": "Ti-47", "isotropic": 33.2, "principal_values": [13.2, 22.2, 64.4]}, {"atom": "O94", "isotope": "O-17", "isotropic": 2.3, "principal_values": [-4.6, 5.3, 6.2]}, {"atom": "O62", "isotope": "O-17", "isotropic": 3.0, "principal_values": [-1.0, 4.6, 5.4]}], "localised_orbitals": [{"eV": 0.44, "spin": "down", "filling": 1.0, "share_on_the_near_atoms": 0.78, "largest_shares": {"O98": 0.37, "O186": 0.32}}, {"eV": 0.45, "spin": "up", "filling": 1.0, "share_on_the_near_atoms": 0.79, "largest_shares": {"O98": 0.37, "O186": 0.32}}, {"eV": 2.4, "spin": "up", "filling": 1.0, "share_on_the_near_atoms": 0.98, "largest_shares": {"Ti261": 0.8}}, {"eV": 5.54, "spin": "up", "filling": 0.0, "share_on_the_near_atoms": 0.67, "largest_shares": {"Ti261": 0.46}}], "included_correction_for_periodic_images_eV": -0.06, "near_atoms_angstrom": {"Ti261": [-0.23, 0.01, 0.07], "O244": [-0.52, 1.27, -1.3], "O94": [0.95, -1.44, -0.8], "O186": [-0.08, -1.3, 1.64], "O230": [1.26, 1.38, 1.12], "O62": [-1.34, 0.97, 1.53], "O86": [-1.75, -1.35, -0.67], "O98": [0.12, -2.7, 1.45], "Zn44": [2.14, 0.01, 2.29], "Hf148": [-0.29, -3.05, -0.69], "Hf141": [2.38, -0.72, -2.09], "Ga35": [-0.05, 2.2, 2.41], "O189": [2.06, 1.4, -2.14], "O208": [0.63, -0.41, -3.34], "Hf149": [-0.79, 3.25, -0.85], "In38": [-1.28, -0.69, 3.33], "O134": [0.51, 0.48, 3.63], "O110": [2.44, -1.95, 2.49], "Ga7": [-3.13, -2.47, 0.41], "O133": [-2.85, -2.02, 2.19], "Zn53": [2.25, -3.43, 1.19], "O74": [-2.01, -3.91, 0.07], "O233": [-4.34, 0.53, 1.35], "O224": [-4.36, -1.72, -0.79], "O231": [3.86, 0.82, 2.97], "Ga10": [-4.23, -0.82, 2.69], "Hf152": [5.19, -0.24, -0.06], "O75": [-3.61, 2.8, 2.56], "O192": [4.88, 2.02, 0.23], "O107": [5.16, -1.46, 1.61], "Ga13": [4.18, -2.01, 3.17], "O225": [-4.58, -3.9, 0.37], "In32": [5.23, 2.3, 2.36], "O206": [3.57, -1.36, 4.9], "O102": [4.29, -3.89, 3.32], "In24": [4.34, 0.56, 5.05], "O222": [-5.07, -1.77, 4.06], "O70": [4.61, 4.27, 3.05], "O93": [-5.29, 2.1, 4.58], "O236": [1.02, 3.72, 6.33], "O124": [3.38, 4.38, 5.66], "Ga14": [2.49, 4.17, 7.51], "O121": [1.34, 3.03, 8.82], "O185": [3.79, 3.18, 8.38], "O188": [1.75, -5.23, 8.07], "Ga4": [-5.13, -4.04, 7.45], "In34": [3.08, -3.93, 9.26], "O115": [4.64, -5.04, 8.39], "Ga30": [5.27, 4.23, 8.81]}}}, {"charge": "0", "formation_energy_eV": {"HSE06": 1.02, "HISS": 1.11, "r²SCAN": 1.14}, "in_HSE06": {"net_spin_moment_mu_B": 0, "atoms": [{"atom": "Ti261", "bonds_angstrom": {"O186": 1.816, "O244": 1.883, "O94": 1.958, "O86": 2.067, "O98": 2.104, "O62": 2.131}, "iao_charge": 1.56}], "new_bonds_angstrom": {"O62–Ti261": 2.13, "O86–Ti261": 2.07, "O94–Ti261": 1.96, "O98–Ti261": 2.1, "O186–Ti261": 1.82, "O244–Ti261": 1.88}, "largest_move_of_a_host_atom_angstrom": {"within 5 Å": 0.23, "beyond": 0.1}, "localised_orbitals": [{"eV": 4.67, "spin": "both", "filling": 0.0, "share_on_the_near_atoms": 0.72, "largest_shares": {"Ti261": 0.55}}, {"eV": 4.69, "spin": "both", "filling": 0.0, "share_on_the_near_atoms": 0.34, "largest_shares": {"Ti261": 0.24}}, {"eV": 4.8, "spin": "both", "filling": 0.0, "share_on_the_near_atoms": 0.78, "largest_shares": {"Ti261": 0.59}}], "included_correction_for_periodic_images_eV": 0.0, "near_atoms_angstrom": {"Ti261": [0.0, 0.0, 0.0], "O186": [1.46, 0.88, 0.62], "O244": [-0.36, 1.35, -1.26], "O94": [1.08, -1.38, -0.87], "O86": [-1.54, -1.06, -0.88], "O98": [-0.12, -1.65, 1.3], "O62": [-1.19, 0.97, 1.48], "Hf148": [-0.53, -2.9, -0.53], "Zn53": [2.54, -1.9, 0.44], "In38": [-1.16, -0.72, 2.98], "O189": [2.41, 1.29, -1.94], "Zn44": [2.38, 0.46, 2.39], "O208": [0.65, -0.31, -3.37], "Hf149": [-0.72, 3.31, -0.74], "Ga35": [-0.15, 2.27, 2.69], "O134": [0.57, 0.59, 3.47], "Hf141": [2.56, -0.77, -2.38]}}, "change of HSE06's formation energy in a cell of twice the area, eV": 0.0}, {"charge": "−1", "formation_energy_eV": {"HSE06": 4.68, "HISS": 4.97}, "in_HSE06": {"net_spin_moment_mu_B": 1, "atoms": [{"atom": "Ti261", "bonds_angstrom": {"O186": 1.895, "O244": 2.027, "O86": 2.059, "O94": 2.099, "O62": 2.194, "O98": 2.2}, "iao_charge": 1.38}], "new_bonds_angstrom": {"O62–Ti261": 2.19, "O86–Ti261": 2.06, "O94–Ti261": 2.1, "O98–Ti261": 2.2, "O186–Ti261": 1.9, "O244–Ti261": 2.03}, "largest_move_of_a_host_atom_angstrom": {"within 5 Å": 0.14, "beyond": 0.09}, "hirshfeld_spins": {"Ti261": 0.87}, "hyperfine_couplings_MHz": [{"atom": "Ti261", "isotope": "Ti-47", "isotropic": 32.4, "principal_values": [13.0, 20.6, 63.7]}, {"atom": "O62", "isotope": "O-17", "isotropic": -9.5, "principal_values": [-13.3, -7.7, -7.6]}, {"atom": "O244", "isotope": "O-17", "isotropic": 4.3, "principal_values": [-1.9, 6.8, 8.0]}, {"atom": "O94", "isotope": "O-17", "isotropic": 1.4, "principal_values": [-3.7, 3.6, 4.3]}], "localised_orbitals": [{"eV": 2.83, "spin": "up", "filling": 1.0, "share_on_the_near_atoms": 0.97, "largest_shares": {"Ti261": 0.78}}, {"eV": 5.87, "spin": "up", "filling": 0.0, "share_on_the_near_atoms": 0.67, "largest_shares": {"Ti261": 0.45}}], "included_correction_for_periodic_images_eV": 0.07, "near_atoms_angstrom": {"Ti261": [-0.02, -0.03, 0.02], "O186": [1.53, 0.89, 0.62], "O244": [-0.38, 1.43, -1.34], "O86": [-1.54, -1.08, -0.87], "O94": [1.14, -1.51, -0.92], "O62": [-1.23, 1.01, 1.52], "O98": [-0.1, -1.79, 1.34], "Hf148": [-0.47, -2.92, -0.54], "Zn53": [2.54, -1.93, 0.43], "In38": [-1.15, -0.72, 2.94], "O189": [2.44, 1.25, -1.93], "Zn44": [2.38, 0.45, 2.36], "O208": [0.65, -0.32, -3.38], "Hf149": [-0.7, 3.31, -0.76], "Ga35": [-0.16, 2.27, 2.68], "Hf141": [2.54, -0.8, -2.36], "O134": [0.57, 0.57, 3.48]}}, "change of HSE06's formation energy in a cell of twice the area, eV": -0.06}], "to_add_to_HSE06's_formation_energies_eV": {"with Hf from amorphous HfO₂ that is in equilibrium with the element O": -10.39}, "HSE06's levels beyond that range, without the electronic search, eV": {"+4/+3": -0.9}, "charges_tried_and_not_held": {"HSE06": {"−2": "an electron lay in the stack's own empty states, wholly or in part"}, "r²SCAN": {"+1": "an electron lay in the stack's own empty states, wholly or in part", "−1": "an electron lay in the stack's own empty states, wholly or in part"}}, "agreement_of_the_functionals": {"formation_energies_of_one_sign": "4 of 5"}, "run_times": ["r²SCAN relaxation in our DFT code (260 atoms): 227 s on 16 vCPUs (AMD EPYC).", "search of the defect's forms with the learned potential PET-MAD, 2 runs (260 atoms): 198 to 307 s each on 16 vCPUs (AMD EPYC, Intel Xeon).", "r²SCAN single point with a search for lower states in our DFT code (260 atoms): 201 s on 32 vCPUs (AMD EPYC).", "r²SCAN rough single points on the proposed forms in our DFT code, 4 runs (260 atoms): 66 to 293 s each on 16 vCPUs (AMD EPYC 9755, Intel Xeon 6975P-C).", "r²SCAN relaxation in our DFT code, 13 runs (260 atoms): 15 to 37 s each on one H100.", "relaxations with a learned potential, and not DFT, 3 runs (260 atoms): 8 to 23 s each on one shared H100.", "r²SCAN single point with a search for lower states in our DFT code, 2 runs (260 atoms): 19 to 20 s each on one H100.", "HSE06 relaxation in our DFT code (260 atoms): 405 s on 32 vCPUs (AMD EPYC).", "HSE06 single point with a search for lower states in our DFT code (260 atoms): 1,134 s on 32 vCPUs (AMD EPYC).", "HSE06 relaxation in our DFT code, 12 runs (260 to 520 atoms): 25 to 253 s each on one H100.", "HSE06 single point with a search for lower states in our DFT code, 9 runs (260 atoms): 65 to 234 s each on one H100.", "HISS single point with a search for lower states in our DFT code, 5 runs (260 atoms): 81 to 133 s each on one H100.", "HISS single point with a search for lower states in our DFT code (260 atoms): 1,857 s on 32 vCPUs (Intel Xeon).", "TASK single point with a search for lower states in our DFT code, 5 runs (260 atoms): 19 to 31 s each on one H100.", "TASK single point with a search for lower states in our DFT code (260 atoms): 219 s on 32 vCPUs (AMD EPYC).", "HSE06 relaxation in our DFT code (520 atoms): 54 s on one H200."]}